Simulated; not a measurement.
{"formula": "Sc3ZrNi4", "space_group": "R-3m", "property": "plasma frequency and Fermi velocity", "method": {"name": "r²SCAN", "program": "The DFT code and BoltzTraP2 26.3.1", "known_error": "In our tests on 28 metals, its plasma frequencies missed the measured ones by 13% in the median and were mostly too high, most of all in the magnets Fe and FeSn, at 1.7 and 2.6 times the measured."}, "notes": ["BoltzTraP2 interpolated the bands from 3818 irreducible k-points. The sums over the Fermi surface are at 300 K, without spin–orbit coupling. The plasma frequency is Drude's, unscreened. All electrons are taken to have one mean free path λ, which isn't calculated. Correlations that make electrons heavier are left out."], "structure": {"cell": {"a": 4.47, "c": 21.933}, "sites": [["Sc", "3a", 0, 0, 0], ["Sc", "6c", 0, 0, 0.2525], ["Zr", "3b", 0, 0, 0.5], ["Ni", "6c", 0, 0, 0.1283], ["Ni", "6c", 0, 0, 0.3778]], "relaxed_in": "r²SCAN", "starting_structure": "a calculated one from the Alexandria database"}, "values": {"plasma_frequency_eV": 4.99, "rms_fermi_velocity_1e5_m_per_s": 4.72, "resistivity_times_mean_free_path_1e-16_ohm_m2": 9.73, "lowest_plasma_frequency_eV": 4.73, "highest_plasma_frequency_eV": 5.11, "resistivity_times_mean_free_path_along_best_axis_1e-16_ohm_m2": 9.31, "resistivity_times_mean_free_path_along_worst_axis_1e-16_ohm_m2": 10.7}, "ground_state": {"method": "r²SCAN", "program": "dft", "energy_above_hull_meV_per_atom": 23, "magnetic_order": "none"}, "notes_on_the_results": {"notes": ["The plasma frequency is 5.11 eV in the ab plane and 4.73 along c, with a root mean square of 4.99. On their own k-mesh, these sums have 0.68 states per eV and atom at the Fermi level.", "The resistivity times λ is 9.31 × 10⁻¹⁶ Ω m² in the ab plane and 10.7 along c, with a harmonic mean of 9.73."]}, "run_times": {"this_property": ["r²SCAN single point with band energies, 2 runs (8 atoms, 392 k-points): 23 s (bands at 88 k-points) and 39 s (bands at 169 k-points) on 4 vCPUs (Intel Xeon).", "r²SCAN single point with band energies, 9 runs (8 atoms, 392 k-points): from 10 s (bands at 320 k-points) to 35 s (bands at 1,272 k-points) on 16 vCPUs, summing to 3.3 min.", "BoltzTraP2, band interpolation and Boltzmann transport, 4 runs (8 atoms, 6 bands): from 5 s (88 irreducible k-points) to 12 s (1,248 irreducible k-points) on 4 vCPUs (AMD EPYC), summing to 31 s.", "BoltzTraP2, band interpolation and Boltzmann transport (8 atoms, 6 bands, 3,818 irreducible k-points): 51 s on 32 vCPUs (AMD EPYC).", "Together these used 86 vCPU-minutes."]}}